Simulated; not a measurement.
{"formula": "Cu7V6O19", "space_group": "P-1", "property": "electronic permittivity and Born charges", "method": {"name": "HSE06 perturbation theory, with the ions held, on the structure from r²SCAN+U (U = 1 eV on V), in its magnetic order", "program": "dft", "known_error": "In our tests of HSE06 on 15 magnetic insulators, beside four in which it gave no value or didn't finish, the electronic permittivity was typically 6% from the measured one, and no crystal's mean error was much over 10%, except in two compounds of Eu, whose values were 20 and 51% too high."}, "notes": ["The indices and the reflectance, at normal incidence, hold well below the gap and above the vibrations, and the polarisability is by Clausius and Mossotti's relation. A single permittivity is a mean over directions, and the single index and the reflectance follow from the mean electronic permittivity. The principal indices are listed lowest first, and the birefringence is their spread.", "Tensors have x along a and y in the plane of a and b, and a Born tensor is that of the atom at its site's listed position, with a row for each direction of the field. An element's sites are numbered in the structure's order.", "The structure's stability wasn't tested in HSE06.", "The remaining notes are on the crystal's structure and ground state.", "r²SCAN binds monovalent Cu in oxides too weakly against divalent Cu and the metal, by about 0.1 eV for each Cu atom in our test against measurement. So it makes Cu₂O unstable against CuO and Cu, though the real one is stable.", "r²SCAN+U can choose the wrong magnetic order, or give one to a crystal that really has none."], "caution": "Some of these results are doubtful; see the notes after them.", "structure": {"cell": {"a": 7.716, "b": 7.744, "c": 12.142, "alpha": 92.61, "beta": 92.71, "gamma": 111.29}, "sites": [["Cu", "1a", 0, 0, 0], ["Cu", "1h", 0.5, 0.5, 0.5], ["Cu", "2i", 0.035, 0.3616, 0.8362], ["Cu", "2i", 0.0774, 0.2804, 0.5888], ["Cu", "2i", 0.2384, 0.7638, 0.5635], ["Cu", "2i", 0.2434, 0.7332, 0.9344], ["Cu", "2i", 0.4211, 0.229, 0.9084], ["Cu", "2i", 0.4632, 0.1568, 0.666], ["V", "2i", 0.045, 0.9375, 0.7576], ["V", "2i", 0.1782, 0.4602, 0.3431], ["V", "2i", 0.2201, 0.3811, 0.0963], ["V", "2i", 0.2901, 0.1089, 0.4033], ["V", "2i", 0.3257, 0.0262, 0.1576], ["V", "2i", 0.446, 0.5818, 0.7402], ["O", "2i", 0.0363, 0.8131, 0.8932], ["O", "2i", 0.0445, 0.9757, 0.3689], ["O", "2i", 0.0545, 0.7406, 0.6727], ["O", "2i", 0.0665, 0.9104, 0.1593], ["O", "2i", 0.1269, 0.6164, 0.4225], ["O", "2i", 0.1448, 0.5224, 0.2039], ["O", "2i", 0.1757, 0.4711, 0.9795], ["O", "2i", 0.2238, 0.4327, 0.7242], ["O", "2i", 0.2412, 0.321, 0.4656], ["O", "2i", 0.2535, 0.2447, 0.2503], ["O", "2i", 0.264, 0.1697, 0.0345], ["O", "2i", 0.2687, 0.0817, 0.7737], ["O", "2i", 0.3296, 0.0263, 0.5233], ["O", "2i", 0.3619, 0.9648, 0.2975], ["O", "2i", 0.3745, 0.8708, 0.0767], ["O", "2i", 0.4395, 0.7725, 0.8303], ["O", "2i", 0.4441, 0.5759, 0.3502], ["O", "2i", 0.4571, 0.7072, 0.6125], ["O", "2i", 0.4619, 0.5152, 0.1348]], "relaxed_in": "r²SCAN+U (U = 1 eV on V)", "starting_structure": "a calculated one from the Open Quantum Materials Database"}, "values": {"electronic_permittivity": 8.66, "refractive_index": 2.94, "principal_refractive_indices": [2.853, 2.898, 3.073], "birefringence": 0.22, "reflectance_below_the_gap": 0.243, "electronic_polarisability_Å3_per_formula_unit": 57.8, "electronic_permittivity_tensor": [[8.43, 0.27, 0.25], [0.27, 8.45, 0.44], [0.25, 0.44, 9.1]], "born_charges_e": [{"site": "Cu1", "mean": 2.16, "tensor": [[1.51, 0.31, 0.54], [0.49, 2.09, 0.83], [0.53, 1.23, 2.89]]}, {"site": "Cu2", "mean": 2.15, "tensor": [[1.76, 0.18, 0.8], [0.58, 1.75, 0.9], [0.85, 0.79, 2.94]]}, {"site": "Cu3", "mean": 0.76, "tensor": [[0.73, -0.08, 0.04], [-0.02, 0.98, 0.04], [-0.03, 0.11, 0.58]]}, {"site": "Cu4", "mean": 0.77, "tensor": [[0.67, 0.02, -0.11], [0.07, 0.7, -0.04], [-0.17, -0.09, 0.94]]}, {"site": "Cu5", "mean": 0.75, "tensor": [[0.99, -0.02, 0.07], [0.07, 0.58, -0.05], [0.09, -0.03, 0.69]]}, {"site": "Cu6", "mean": 0.77, "tensor": [[1.02, -0.05, 0.05], [0.02, 0.59, -0.04], [0.07, 0, 0.71]]}, {"site": "Cu7", "mean": 0.75, "tensor": [[0.63, 0, -0.09], [0.06, 0.73, -0.1], [-0.18, -0.13, 0.9]]}, {"site": "Cu8", "mean": 0.7, "tensor": [[0.58, -0.08, 0.08], [-0.05, 0.96, 0.03], [0.03, 0.07, 0.56]]}, {"site": "V1", "mean": 5.78, "tensor": [[5.25, -0.89, 0.85], [-0.89, 5.71, 0.7], [0.16, 0.03, 6.38]]}, {"site": "V2", "mean": 5.6, "tensor": [[5.19, 0.75, 0.2], [1.3, 5.41, 0.28], [0.94, -0.09, 6.19]]}, {"site": "V3", "mean": 5.56, "tensor": [[5.74, 0.3, -0.02], [-0.11, 5.24, 0.74], [0.09, 1.69, 5.72]]}, {"site": "V4", "mean": 5.58, "tensor": [[5.92, 0.52, -0.21], [0.15, 5.19, 0.59], [-0.45, 1.34, 5.64]]}, {"site": "V5", "mean": 5.56, "tensor": [[5.57, 0.98, -0.05], [1.09, 5.05, 0.25], [0.62, -0.33, 6.04]]}, {"site": "V6", "mean": 5.63, "tensor": [[4.43, -0.05, 0.75], [-0.68, 5.96, 0.29], [0.13, -0.07, 6.51]]}, {"site": "O1", "mean": -2.34, "tensor": [[-1.59, -0.4, 0.1], [-0.46, -2.52, 0.49], [0.21, 0.57, -2.92]]}, {"site": "O2", "mean": -2.29, "tensor": [[-3.4, -0.27, -1.76], [-0.24, -1.19, -0.07], [-1.56, -0.37, -2.29]]}, {"site": "O3", "mean": -2.39, "tensor": [[-1.2, -0.28, -0.22], [-0.55, -4.19, -1.54], [-0.03, -1.21, -1.77]]}, {"site": "O4", "mean": -2.46, "tensor": [[-4.01, -0.14, 0.57], [-0.05, -1.5, -0.21], [0.43, -0.23, -1.87]]}, {"site": "O5", "mean": -1.54, "tensor": [[-1.33, 0.45, 0.69], [0.57, -1.68, -0.72], [0.72, -0.62, -1.6]]}, {"site": "O6", "mean": -2.35, "tensor": [[-1.27, 0.24, 0.69], [-0.08, -1.12, -0.21], [0.5, -0.31, -4.66]]}, {"site": "O7", "mean": -1.56, "tensor": [[-1.27, 0.33, -0.45], [0.38, -1.12, 0.67], [-0.59, 0.72, -2.29]]}, {"site": "O8", "mean": -1.56, "tensor": [[-1.96, -1.06, -0.31], [-0.92, -1.9, -0.13], [-0.22, -0.14, -0.83]]}, {"site": "O9", "mean": -2.3, "tensor": [[-2.04, 0.67, -0.31], [0.71, -2.9, -0.21], [-0.26, -0.34, -1.97]]}, {"site": "O10", "mean": -3.15, "tensor": [[-3.16, 0.13, -0.09], [-0.12, -3.16, 0.06], [0.06, -0.03, -3.13]]}, {"site": "O11", "mean": -2.3, "tensor": [[-1.91, 0.62, -0.31], [0.71, -3.02, -0.23], [-0.38, -0.18, -1.97]]}, {"site": "O12", "mean": -1.51, "tensor": [[-2.02, -1.02, -0.3], [-0.79, -1.71, -0.14], [-0.28, -0.14, -0.81]]}, {"site": "O13", "mean": -1.51, "tensor": [[-1.12, 0.21, -0.42], [0.32, -1.02, 0.63], [-0.59, 0.67, -2.39]]}, {"site": "O14", "mean": -2.24, "tensor": [[-1.29, 0.17, 0.64], [-0.04, -1.05, -0.33], [0.61, -0.22, -4.38]]}, {"site": "O15", "mean": -1.51, "tensor": [[-1.31, 0.52, 0.71], [0.58, -1.61, -0.78], [0.72, -0.66, -1.63]]}, {"site": "O16", "mean": -2.31, "tensor": [[-1.19, -0.55, -0.23], [-0.57, -3.88, -1.39], [-0.07, -1.29, -1.86]]}, {"site": "O17", "mean": -2.3, "tensor": [[-3.31, -0.17, 0.09], [-0.1, -1.52, -0.35], [0.04, -0.31, -2.06]]}, {"site": "O18", "mean": -2.43, "tensor": [[-1.68, -0.72, 0.45], [-0.66, -2.74, 0.98], [0.35, 1.05, -2.88]]}, {"site": "O19", "mean": -2.32, "tensor": [[-3.28, -0.37, -1.76], [-0.25, -1.24, -0.06], [-1.67, -0.45, -2.44]]}]}, "ground_state": {"method": "r²SCAN+U", "program": "dft", "energy_above_hull_meV_per_atom": 6, "magnetic_order": "ferrimagnetic", "kind_of_order_is_decided_in_this_method": false}, "notes_on_the_results": {"notes": ["Where the gap without exact exchange is narrow or closed, as it is here, HSE06's electronic permittivity can be far off.", "The remaining notes are on the crystal's structure and ground state.", "The crystal's relaxation began in space group R-3 with 32 atoms in the primitive cell, and didn't keep that symmetry.", "The magnetic order is undecided, since the states that were compared may fill their orbitals differently. Its opposed Cu moments are equal, as in an antiferromagnet, and it counts as ferrimagnetic only because no symmetry relates their sites.", "Against the structure on which the magnetic orders were first compared, the lowest one's relaxation shifts atoms by up to 0.13 Å.", "The crystal has moments on Cu, which has no U, and in our tests on such compounds the gap in r²SCAN+U was typically a third of HSE06's."]}, "run_times": {"this_property": ["HSE06 single point (64 atoms, 18 k-points, spin-polarised): 4.5 min on 16 vCPUs (AMD EPYC).", "HSE06 DFPT permittivity and Born charges with their ground state (64 atoms, 18 k-points, further k-points of its own for the field's response, spin-polarised): 92 min on 32 vCPUs (AMD EPYC).", "Together these used 50 vCPU-hours."]}}